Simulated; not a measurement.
{"formula": "Sc3Zr2TiN6", "space_group": "C2/m", "property": "orbital make-up of the electronic states", "method": {"name": "r²SCAN, with Löwdin's projections of the states", "program": "our DFT code", "known_error": "In our tests on 61 crystals, our DFT code and VASP agreed within 0.05 eV on a centre and 1 point on a share nine times in ten, but another choice of orbitals often changes a share by 10 to 60% of itself, and typically moves a centre by 0.1 eV, or by 0.3 for an early metal's d and 0.7 for a metal's p."}, "notes": ["Our DFT code projects the states on free atoms' orbitals, made orthogonal by Löwdin's method, and our own script averages over energy, so counts and shares are approximate.", "A shell's centre is the mean energy of the middle 80% of its filled states, over all its element's atoms, and its marks are the means around their 10% and 90% points. Its count includes its share of the bonds, so a formally empty shell has one too.", "What a shell has below the lowest energy that is counted, as in the 2s bands of N, O and F, is left out, so its count can be short.", "Energies are from the Fermi level, and states are counted down to −12 eV. A shell may have gaps between its marks, so its centre is a mean and needn't be a level. Weight in a distant band can pull a mark far out, and the centre too.", "Densities of states are of both spins, and are converged to about 5%, except beside narrow peaks and in dips. Those at the Fermi level are averaged over about 0.1 eV, so beside a steep edge they take in its tail.", "The rest of the states lies in shells that aren't named, such as most elements' outer s, or in no orbital, as between the atoms. Most metals' empty p shells aren't projected on, so their neighbours' counts and shares take in part of that weight.", "The d shell of Sc is wide enough to take in part of the neighbours' states, so its weight in the filled states and at the Fermi level can be too high."], "structure": {"cell": {"a": 13.845, "b": 3.169, "c": 6.349, "beta": 103.55}, "sites": [["Sc", "2a", 0, 0, 0], ["Sc", "4i", 0.3359, 0, 0.6653], ["Zr", "4i", 0.3362, 0, 0.1725], ["Ti", "2c", 0, 0, 0.5], ["N", "4i", 0.1632, 0, 0.5801], ["N", "4i", 0.1661, 0, 0.0825], ["N", "4i", 0.4995, 0, 0.7417]], "relaxed_in": "r²SCAN", "starting_structure": "a calculated one from the Alexandria database"}, "values": {"filled_shells": {"Sc 3d": {"electrons_per_atom": 1.5, "centre_eV": -4.06, "lower_mark_eV": -6.0, "upper_mark_eV": -0.7}, "Zr 4d": {"electrons_per_atom": 2.3, "centre_eV": -4.55, "lower_mark_eV": -6.4, "upper_mark_eV": -0.8}, "Ti 3d": {"electrons_per_atom": 2.4, "centre_eV": -3.51, "lower_mark_eV": -5.8, "upper_mark_eV": -0.3}, "N 2p": {"electrons_per_atom": 4.2, "centre_eV": -4.66, "lower_mark_eV": -6.2, "upper_mark_eV": -3.3}}, "states_at_the_fermi_level_per_eV_per_atom": 0.28, "mean_states_per_eV_per_atom_in_ranges_from_the_fermi_level": {"−1.5 to 0 eV": 0.15, "−0.3 to 0 eV": 0.24, "0 to 0.3 eV": 0.29, "0 to 1.5 eV": 0.38}, "shares_at_the_fermi_level_percent": {"Ti 3d": 35, "Zr 4d": 24, "Sc 3d": 23, "N 2p": 16, "the rest": 2}, "states_at_the_fermi_level_per_eV_per_atom_of_its_element": {"Sc 3d": 0.25, "Zr 4d": 0.4, "Ti 3d": 1.17, "N 2p": 0.091}}, "ground_state": {"method": "r²SCAN", "program": "our DFT code", "energy_above_hull_meV_per_atom": 28, "magnetic_order": "none"}, "notes_on_the_results": {"notes": ["Within 1.5 eV of the Fermi level the density of states, per eV and atom and averaged over about 0.1 eV, is highest (0.56) at the upper end of that range. Within 1.5 eV of the Fermi level it is lowest (0.061) at the lower end of that range."]}, "run_times": {"this_property": ["Our DFT code, r²SCAN single point with density of states (12 atoms, 864 k-points, 4,851-point k-mesh for the density of states): 70 s on 16 vCPUs (AMD EPYC)."]}}